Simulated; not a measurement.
{"film": "amorphous GeS₂", "guest": "Tl", "method": "Plane-wave PAW DFT in our DFT code, at Γ, in fixed periodic cells with one added atom of the guest. Many starts were proposed by a learned potential, and r²SCAN found every structure here, with a cutoff of 330 eV, coarse grids and a held total spin. Energies are single points at those structures, with a free spin and the program's search for lower electronic states, in r²SCAN, r²SCAN+rVV10 and PBEsol at 570 eV, and in HSE06 and DD-PBE0 at 510 eV. (The cutoffs are smooth, and the program's warnings quote their upper ends, 10% higher.) Another method may prefer another site, spin or path than r²SCAN's. DD-PBE0 is PBE0 with 1/ε∞ of exact exchange, here 0.23. A full shell with a wide gap was tested for a magnetic state only in r²SCAN. There is no spin–orbit coupling, and no thermal or zero-point term. A cell's highest filled and lowest empty Kohn–Sham levels are given where they lie at the guest, shifted for its images, which can put them outside the gap.", "cells": "The film is modelled by 6 periodic cells, with no surface, which were chosen from 10 for a low energy and a wide gap. First a learned NEP potential quenched them from the melt at a median rate of about 0.5 K/ps under 0.3 GPa, and the learned PET-MAD-S 1.6 annealed those. r²SCAN, in an earlier build of our DFT code, then aged each by keeping whichever of over 100 local disturbances lowered it, and r²SCAN+rVV10 relaxed it to zero stress. This record uses 2 of them. ", "check_against_measurements": "We found no measured energy of solution or charge level to check these against. In As₂Se₃, cells with Cu, Ag or Au are stablest at −1 at mid-gap, while tracers of all three drift as about +1 in the real glass. In HSE06, +1 lies under 0.1 eV higher (4% of the gap or less). The guest's Bader charge is nearly the same at both, so the glass holds the two further electrons. Ten ions' bonds in silica, two silicate glasses and As₂Se₃ were a mean of 3.7% from those in X-ray absorption, and mostly too long, which missed our mark of 3%. The measured ions have compensating charges nearby, which these lack, and six are in a glass of another composition.", "known_errors": "Cells scatter by a median 0.14 eV, and in 10 trials another seed's first search moved the stablest energy by a mean of 0.15 eV (each about 6% of a typical one), and at worst by 0.65 eV. In cells four times as large, 9 energies at charge +1 moved by a mean of 0.02 eV (about 1%), 16 at +2 by 0.10 eV (2%), and 10 at higher charges by 0.25 eV (5%), and at worst by 0.53 eV. About a tenth of charged sites have a potential that is centred away from the guest, and can be further off. VASP's r²SCAN, at the same structures, differed from 21 energies of solution by a mean of 0.04 eV (1.5%). A search twice as hard found a site over 0.1 eV lower for 16 of 81 charges, and ended that much higher for 3. Real films have rarer and deeper sites, and other defects, than a few small cells do, and their density may differ.", "film_alone": {"atoms_in_a_cell": {"Ge": 34, "S": 68}, "density_g_per_cm3": 2.77, "r²SCAN_permittivity_at_Γ_as_a_median_of_three_cells": {"static": 6.29, "optical": 4.33}, "flaws_summed_over_these_cells": {"Ge with 2 bonds": 3, "Ge with 3 bonds": 2}}, "definitions": "An energy of solution is that of moving one atom from its own crystal (hcp Tl, relaxed in each semilocal method on a dense mesh), or from the vacuum, to the lowest site found in a cell. Any electrons go to or from the middle of that method's gap. A real contact sets another Fermi level, and each eV higher adds the charge × 1 eV, so a negative energy needn't mean that the metal dissolves. A charge is the whole cell's, and needn't be the guest's oxidation state. Its images are corrected by Kumagai and Oba's scheme. Charges from 0 to +3 were tried. A learned potential relaxed over 100 starts in a cell, in its voids and its bonds, and at each charge r²SCAN relaxed the lowest few and some others. The guest replaces no atom, so a slow reaction with the film could end lower. A charge has values only if r²SCAN leaves no loose electron, hole or spin in the film in at least half of the cells, though the film's own bonds may take up or give a pair of electrons. A level under 0 or over the gap lies in a band. Two of the film's atoms count as bonded up to 0.33 Å over their covalent radii's sum, unless both are Si, Ge, B or P and they share two or more N, O or C neighbours. A bond is listed as broken or made only if their distance also changes by over 0.5 Å, and a metal's contacts with metals, Si or Ge aren't listed.", "stablest_charge_at_mid-gap": {"r²SCAN": "0", "r²SCAN+rVV10": "0", "PBEsol": "0", "HSE06": "0", "DD-PBE0": "0"}, "its_mean_energy_of_solution_eV": {"from_its_crystal": {"r²SCAN+rVV10": -0.76, "PBEsol": -0.41}, "from_the_free_atom": {"r²SCAN": -2.73, "r²SCAN+rVV10": -3.11, "PBEsol": -2.79, "HSE06": -2.4, "DD-PBE0": -2.39}}, "references'_moments_μB": {"the_free_atom": 1.0}, "methods_agree_on": {"the_stablest_charge": true, "the_sign_from_its_crystal": true, "the_sign_from_the_free_atom": true}, "by_charge": {"0": {"mean_from_its_crystal_eV": {"r²SCAN+rVV10": -0.76, "PBEsol": -0.41}, "mean_from_the_free_atom_eV": {"r²SCAN": -2.73, "r²SCAN+rVV10": -3.11, "PBEsol": -2.79, "HSE06": -2.4, "DD-PBE0": -2.39}, "r²SCAN_lowest_sites": {"cell 1": {"from_its_crystal_eV": -0.5, "film's_bonds_changed": {"broken": {"Ge–S": 1}}, "neighbours_Å": "S 3.10", "guest's_Bader_charge_e": 0.67, "cell's_moment_μB": 1.0, "guest's_Hirshfeld_moment_μB": 0.04, "atoms_within_3.6_Å_of_the_guest_xyz": "S 2.26 0.99 1.87; S 2.42 -1.93 -0.62; S -1.31 -0.55 2.92; S 1.43 0.83 -2.88; S -0.66 -2.20 -2.47"}, "cell 2": {"film's_bonds_changed": "none", "neighbours_Å": "none (the nearest is S at 3.11)", "guest's_Bader_charge_e": 0.73, "cell's_moment_μB": 1.0, "guest's_Hirshfeld_moment_μB": 0.01, "atoms_within_3.6_Å_of_the_guest_xyz": "S -3.11 -0.04 0.09; S -1.21 -2.10 -2.08; S -1.28 1.92 -2.31; S -1.31 -2.89 1.47; S 0.54 1.88 2.93"}}}, "+1": {"mean_from_its_crystal_eV": {"r²SCAN": -0.47, "r²SCAN+rVV10": -0.56, "PBEsol": -0.36}, "mean_from_the_free_atom_eV": {"r²SCAN": -2.55, "r²SCAN+rVV10": -2.91, "PBEsol": -2.74, "HSE06": -2.37, "DD-PBE0": -2.37}, "r²SCAN_lowest_sites": {"cell 1": {"from_its_crystal_eV": -0.37, "charge_correction_in_that_eV": 0.21, "film's_bonds_changed": "none", "neighbours_Å": "none (the nearest is S at 3.20)", "guest's_Bader_charge_e": 0.72, "cell's_moment_μB": 0, "atoms_within_3.6_Å_of_the_guest_xyz": "S -0.90 -0.72 2.99; S 2.49 0.67 1.95; S 1.65 0.34 -2.78; S 0.14 3.14 -1.19; S 2.04 -2.70 -0.04; S -3.19 1.00 0.72; S -0.40 2.41 2.39"}, "cell 2": {"charge_correction_in_that_eV": 0.2, "film's_bonds_changed": {"broken": {"Ge–S": 1}, "made": {"Ge–S": 1}}, "neighbours_Å": "none (the nearest is S at 3.25)", "guest's_Bader_charge_e": 0.75, "cell's_moment_μB": 0, "atoms_within_3.6_Å_of_the_guest_xyz": "S -1.67 -1.84 -2.09; S -3.35 0.26 0.15; S 1.41 -2.18 2.17; S -1.75 -2.62 1.50; S 0.13 2.08 2.80; S -0.58 2.02 -2.83; S 3.34 0.43 1.26"}}}, "+3": {"mean_from_its_crystal_eV": {"r²SCAN": 1.75, "r²SCAN+rVV10": 1.67, "PBEsol": 1.48}, "mean_from_the_free_atom_eV": {"r²SCAN": -0.33, "r²SCAN+rVV10": -0.68, "PBEsol": -0.9, "HSE06": -0.19, "DD-PBE0": -0.17}, "r²SCAN_lowest_sites": {"cell 1": {"from_its_crystal_eV": 2.0, "charge_correction_in_that_eV": 1.29, "film's_bonds_changed": {"made": {"Ge–S": 1}}, "neighbours_Å": "none (the nearest is S at 3.12)", "guest's_Bader_charge_e": 0.71, "cell's_moment_μB": 0, "atoms_within_3.6_Å_of_the_guest_xyz": "S 0.16 1.93 -2.44; S -0.86 -2.25 -2.03; S 1.87 -0.63 2.50; S -3.03 0.98 0.96; S 2.68 -1.12 -1.66; S 2.58 2.24 0.05"}, "cell 2": {"from_its_crystal_eV": 1.51, "charge_correction_in_that_eV": 1.58, "film's_bonds_changed": {"made": {"Ge–S": 2}}, "neighbours_Å": "none (the nearest is S at 3.12)", "guest's_Bader_charge_e": 0.73, "cell's_moment_μB": 0, "atoms_within_3.6_Å_of_the_guest_xyz": "S 2.44 1.52 -1.23; S -1.29 2.35 -1.86; S -1.42 1.29 2.64; S -1.96 -2.34 1.18; S 0.05 -0.44 -3.34; S 0.85 -3.14 -1.19"}}}}, "charges_with_no_value": {"+2": "In r²SCAN a hole lies in the film, or in a new bond between its anions, in most or all of the cells."}, "doubts": ["Some of these results are doubtful; see the notes after them."], "notes_on_the_results": {"doubts": ["No lower charge than the stablest was tried.", "At charge 0 in cell 1, the guest binds to or undoes a flaw of the cell's own (Ge with 2 bonds), which may hold some of the charge, and may be rarer in a real film.", "At charge 0 in cell 2, in PBEsol, a hole lies in the film, or in a new bond between its anions.", "At charge 0 in cell 2, in r²SCAN, r²SCAN+rVV10, HSE06 and DD-PBE0, much of the spin lies in the film, away from the guest.", "At charge 0 in cell 2, the film ends 0.37 eV lower in r²SCAN once the guest is taken out again, and that gain isn't counted.", "At charge +1 in cell 2, the guest binds to or undoes a flaw of the cell's own (Ge with 3 bonds), which may hold some of the charge, and may be rarer in a real film.", "At charge +1 in cell 2, the film ends 0.37 eV lower in r²SCAN once the guest is taken out again, and that gain isn't counted.", "At charge +3 in cell 1, the guest binds to or undoes a flaw of the cell's own (Ge with 2 bonds), which may hold some of the charge, and may be rarer in a real film.", "At charge +3 in cell 2, the guest binds to or undoes a flaw of the cell's own (Ge with 3 bonds), which may hold some of the charge, and may be rarer in a real film."]}, "run_times": ["the guest's starting places, by geometry alone, 2 runs: 8 s each on 4 vCPUs (AMD EPYC 9755).", "relaxations with a learned potential, and not DFT, 16 runs (103 atoms): 2 to 19 s each on one shared H100.", "relaxations at each charge, in r²SCAN at the searches' cutoff, in our DFT code, 2 runs (103 atoms): 63 to 77 s each on one H100.", "single points in r²SCAN, then r²SCAN+rVV10, then PBEsol, with the search for lower states, in our DFT code, 8 runs (102 to 103 atoms): 80 to 898 s each on 8 vCPUs (AMD EPYC, AMD EPYC 9755).", "single points in HSE06, then DD-PBE0, with the search for lower states, in our DFT code, 2 runs (102 atoms): 15 to 22 s each on one H200.", "single points in HSE06, then DD-PBE0, with the search for lower states, in our DFT code, 6 runs (103 atoms): 18 to 53 s each on one H100.", "relaxations of the film with the guest taken out, in r²SCAN at the searches' cutoff, in our DFT code, 2 runs (102 atoms): 395 to 602 s each on 4 vCPUs (AMD EPYC 9755).", "single points in r²SCAN, with the search for lower states, in our DFT code, 2 runs (102 atoms): 96 to 290 s each on 8 vCPUs (AMD EPYC 9755).", "the free atom in r²SCAN, in our DFT code (1 atoms): 1,729 s on 8 vCPUs (Intel Xeon).", "the free atom in r²SCAN+rVV10, in our DFT code (1 atoms): 663 s on 8 vCPUs (AMD EPYC).", "the free atom in PBEsol, in our DFT code (1 atoms): 1,357 s on 8 vCPUs (Intel Xeon).", "the free atom in HSE06, in our DFT code (1 atoms): 475 s on 8 vCPUs (Intel Xeon).", "the free atom in DD-PBE0, in our DFT code (1 atoms): 306 s on 8 vCPUs (AMD EPYC 9755).", "the guest's own crystal, relaxed in r²SCAN, in our DFT code (2 atoms): 27 s on 8 vCPUs (AMD EPYC).", "the guest's own crystal, relaxed in r²SCAN+rVV10, in our DFT code (2 atoms): 35 s on 8 vCPUs (Intel Xeon).", "the guest's own crystal, relaxed in PBEsol, in our DFT code (2 atoms): 21 s on 8 vCPUs (Intel Xeon)."]}